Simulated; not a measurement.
{"formula": "ThB2O5", "space_group": "C2/c", "property": "elastic stiffness", "method": {"name": "r²SCAN, from the stresses under strains of about 1% with the atoms relaxed, at 0 K", "program": "dft", "known_error": "In our tests of r²SCAN on semiconductors and insulators without moments, the bulk modulus was typically 6% from the measured one (167 crystals), and the shear modulus 4%, mostly too high (57)."}, "notes": ["The constants are the independent ones, in Voigt's notation, with x along a and y in the plane of a and b.", "The first three moduli are a polycrystal's, as Hill's means of Reuss's and Voigt's bounds, and they give the sound speeds and the Debye temperature. The hydrostatic bulk modulus is a single crystal's, in the limit of zero pressure. The minimum conductivity is Cahill's estimate of what vibrations alone would carry in the same solid fully disordered, at high temperature, and isn't the crystal's.", "An elastically stable crystal can still have unstable vibrations.", "The values leave out spin–orbit coupling.", "The remaining notes are on the crystal's structure and ground state.", "The gap in r²SCAN is typically 20 to 30% too narrow, by our tests."], "caution": "Some of these results are doubtful; see the notes after them.", "structure": {"cell": {"a": 11.586, "b": 6.956, "c": 10.301, "beta": 101.52}, "sites": [["Th", "8f", 0.1818, 0.2009, 0.3066], ["B", "8f", 0.0254, 0.2542, 0.5], ["B", "8f", 0.1341, 0.3031, 0.8581], ["O", "8f", 0.024, 0.1949, 0.1253], ["O", "8f", 0.0361, 0.325, 0.9108], ["O", "8f", 0.1459, 0.2529, 0.5309], ["O", "8f", 0.1827, 0.4615, 0.8108], ["O", "8f", 0.1858, 0.1316, 0.8405]], "relaxed_in": "r²SCAN", "starting_structure": "a calculated one from the Materials Project"}, "values": {"bulk_modulus_GPa": 76.1, "shear_modulus_GPa": 37.5, "young_modulus_GPa": 96.7, "poisson_ratio": 0.29, "elastically_stable": true, "elastic_constants_GPa": {"C11": 221, "C12": 42.3, "C13": 82.7, "C22": 224, "C23": 7.5, "C33": 88.1, "C44": 13.7, "C55": 93.7, "C66": 17.6, "C15": -31.0, "C25": -8.7, "C35": 19.3, "C46": -4.1}, "density_g_per_cm3": 5.45, "hydrostatic_bulk_modulus_GPa": 63.5, "bulk_modulus_bounds_GPa": [63.5, 88.6], "shear_modulus_bounds_GPa": [23.4, 51.7], "universal_anisotropy_index": 6.4, "bulk_over_shear_modulus": 2.03, "young_moduli_along_x_y_z_GPa": [112, 214, 46.1], "linear_compressibilities_along_x_y_z_per_TPa": [-1.58, 4.22, 13.1], "longitudinal_sound_speed_km_per_s": 4.81, "transverse_sound_speed_km_per_s": 2.62, "mean_sound_speed_km_per_s": 2.93, "debye_temperature_K": 373, "minimum_lattice_thermal_conductivity_W_per_m_K": 1.0}, "measured": ["Measured on ThB2O5 (monoclinic, C2/m): density 5.502 g/cm³ (calculated from lattice constants, X-ray).", "Measured on ThB2O5 (monoclinic, C2/m): density 5.53 g/cm³."], "ground_state": {"method": "r²SCAN", "program": "dft", "energy_above_hull_meV_per_atom": 8, "magnetic_order": "none"}, "notes_on_the_results": {"notes": ["The crystal is so anisotropic that its polycrystal's moduli are only a rough guide."]}, "run_times": {"this_property": ["r²SCAN relaxation in a fixed cell for the elastic constants, 7 runs (32 atoms, 63 k-points): from 22 s (3 steps) to 61 s (7 steps) on 16 vCPUs, summing to 4.4 min.", "r²SCAN relaxation in a fixed cell for the elastic constants (32 atoms, 63 k-points, 6 steps): 51 s on 4 vCPUs (AMD EPYC 9R45).", "r²SCAN relaxation in a fixed cell for the elastic constants (32 atoms, 63 k-points, 7 steps): 5 s on one H100 GPU.", "Together these used 74 vCPU-minutes and 5 s of an H100."]}}